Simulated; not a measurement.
{"formula": "Nb", "space_group": "Im-3m", "property": "core-level binding energy in X-ray photoemission", "of": {"line": "Nb 3d5/2"}, "method": {"name": "HSE06 without the valence electrons' spin–orbit coupling, with a core electron lifted to the Fermi level on one atom in a supercell of 27 atoms, and the valence electrons relaxed (ΔSCF)", "program": "dft", "known_error": "In our tests without moments, this calculation in HSE06 put 15 measured lines of elements past Ti too low by 0.4 to 2.8 eV, so only differences between one element's crystals should be set against measurements."}, "notes": ["The energies are the calculation's own, with no measured line to set their scale. In the supercell, the DFT code's search for a lower state of the electrons was off. Satellites, vibrations and surfaces are left out."], "values": {"binding_energy_from_the_fermi_level_eV": 201.05, "counted_from": "the Fermi level"}, "structure": {"cell": {"a": 3.302}, "sites": [["Nb", "2a", 0, 0, 0]], "relaxed_in": "r²SCAN", "starting_structure": "a measured one from the Crystallography Open Database"}, "ground_state": {"method": "r²SCAN", "program": "dft", "energy_above_hull_meV_per_atom": 0, "magnetic_order": "none"}, "notes_on_the_results": {"notes": ["The same calculation in plain r²SCAN gives 202.53 eV. Part of that difference is the core's own, and alike in all of the element's crystals."]}, "run_times": {"this_property": ["HSE06 single point (1 atom, 12×12×12 k-mesh): 11 s on 16 vCPUs (AMD EPYC).", "HSE06 ΔSCF core-level binding energy from a ground state and a spin-polarised core-hole run (27 atoms, 4×4×4 k-mesh): 8.5 min on 16 vCPUs (AMD EPYC).", "r²SCAN single point (1 atom, 12×12×12 k-mesh): 4 s on 4 vCPUs (AMD EPYC).", "r²SCAN ΔSCF core-level binding energy from a ground state and a spin-polarised core-hole run (27 atoms, 4×4×4 k-mesh): 24 s on 16 vCPUs (AMD EPYC).", "Together these used 2.4 vCPU-hours."]}}